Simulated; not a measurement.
{"formula": "Sr3CuFe2O9", "space_group": "P-3m1", "property": "orbital make-up of the electronic states", "method": {"name": "r²SCAN+U (U = 3 eV on Cu and 2.5 eV on Fe), with Löwdin's projections of the states", "program": "our DFT code", "known_error": "In our tests on eleven compounds of Cr to Ni, VASP's U, which acts on other orbitals than our DFT code's, gave the d states 1 to 9 points more of the valence edge, in one made the lowest empty state another band's, and moved the d states' centre up by up to 0.4 eV and the anion's p down by up to 0.6 in the five where those were compared, while another choice of orbitals often changes a share by 10 to 60% of itself."}, "notes": ["Our DFT code projects the states on free atoms' orbitals, made orthogonal by Löwdin's method, and our own script averages over energy, so counts and shares are approximate.", "A shell's centre is the mean energy of the middle 80% of its filled states, over all its element's atoms, and its marks are the means around their 10% and 90% points. Its count includes its share of the bonds, so a formally empty shell has one too.", "What a shell has below the lowest energy that is counted, as in the 2s bands of N, O and F, is left out, so its count can be short.", "Energies are from the Fermi level, and states are counted down to −12 eV. A shell may have gaps between its marks, so its centre is a mean and needn't be a level. Weight in a distant band can pull a mark far out, and the centre too.", "The U lowers the filled states of the shell that it acts on and raises the empty ones, so these figures depend on its size.", "Densities of states are of both spins, and are converged to about 5%, except beside narrow peaks and in dips. Those at the Fermi level are averaged over about 0.1 eV, so beside a steep edge they take in its tail.", "The rest of the states lies in shells that aren't named, such as most elements' outer s, or in no orbital, as between the atoms. Most metals' empty p shells aren't projected on, so their neighbours' counts and shares take in part of that weight.", "The empty d shell of Sr is projected on for the shares, and not for the counts.", "The d shell of Sr is wide enough to take in part of the neighbours' states, so its weight at the Fermi level can be too high.", "The remaining notes are on the crystal's structure and ground state.", "r²SCAN+U can choose the wrong magnetic order, or give one to a crystal that really has none."], "caution": "The crystal's structure or ground state is in some doubt; see the notes after the results.", "values": {"filled_shells": {"Cu 3d": {"electrons_per_atom": 9.0, "centre_eV": -3.98, "lower_mark_eV": -5.8, "upper_mark_eV": -1.2}, "Fe 3d": {"electrons_per_atom": 5.6, "centre_eV": -5.4, "lower_mark_eV": -6.7, "upper_mark_eV": -1.7}, "O 2p": {"electrons_per_atom": 5.1, "centre_eV": -2.2, "lower_mark_eV": -5.3, "upper_mark_eV": -0.5}}, "states_at_the_fermi_level_per_eV_per_atom": 0.34, "mean_states_per_eV_per_atom_in_ranges_from_the_fermi_level": {"−1.5 to 0 eV": 0.98, "−0.3 to 0 eV": 0.58, "0 to 0.3 eV": 0.22, "0 to 1.5 eV": 0.12}, "shares_at_the_fermi_level_percent": {"O 2p": 89, "Fe 3d": 4, "Cu 3d": 3, "Sr 4d": 1, "the rest": 2}, "states_at_the_fermi_level_per_eV_per_atom_of_its_element": {"Sr 4d": 0.021, "Cu 3d": 0.18, "Fe 3d": 0.11, "O 2p": 0.51}}, "structure": {"cell": {"a": 5.442, "c": 6.677}, "sites": [["Sr", "1a", 0, 0, 0], ["Sr", "2d", "1/3", "2/3", 0.336], ["Cu", "1b", 0, 0, 0.5], ["Fe", "2d", "1/3", "2/3", 0.8298], ["O", "3e", 0.5, 0, 0], ["O", "6i", 0.1707, 0.8293, 0.6735]], "relaxed_in": "r²SCAN+U (U = 3 eV on Cu and 2.5 eV on Fe)", "starting_structure": "a calculated one from the Alexandria database"}, "ground_state": {"method": "r²SCAN+U", "program": "our DFT code", "energy_above_hull_meV_per_atom": 57, "magnetic_order": "ferrimagnetic"}, "notes_on_the_results": {"notes": ["Within 1.5 eV of the Fermi level the density of states, per eV and atom and averaged over about 0.1 eV, is highest (1.22) at −1.20 eV. It stays above half of that from −2.08 to −0.18 eV, which reaches beyond those 1.5 eV. Within 1.5 eV of the Fermi level it is lowest (0.064) at +0.45 eV.", "The remaining notes are on the crystal's structure and ground state.", "Against the structure on which the magnetic orders were first compared, the lowest one's relaxation strains the crystal by up to 1.8% and shifts atoms by up to 0.10 Å.", "The electrons with a U may settle in several states, and this is the lowest that a search found in this cell.", "The crystal comes out as a metal with its U, which suits insulators: a U favours moments, and an order of charges or orbitals that would open a gap can be missed."]}, "run_times": {"this_property": ["Our DFT code, r²SCAN+U single point with density of states, 2 runs (15 atoms, 384 k-points, 1,960-point k-mesh for the density of states, spin-polarised): 2.2 to 2.4 min each on 16 vCPUs (AMD EPYC).", "Of these, the runs added for the analysis of the shells (methods run: r²SCAN+U) used 38 vCPU-minutes.", "Of these, the runs added for the analysis of the Fermi level (methods run: r²SCAN+U) used 36 vCPU-minutes.", "A calculation may also rest on runs that weren't added for it."]}}